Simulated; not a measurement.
{"series": "Exchange of hydroxide, oxide or water for L, with a charge of 0, to give W(VI) with 2 × L, at a net charge of −2", "what_changes": "the ligand L", "about": "These values are gathered from the members' own records, and the series may have further members that aren't given here. A pair of members is compared in the methods that have both. The methods disagree on it if two put it in opposite orders, each by more than any stated margin, and it's otherwise too close to tell if one is within that margin. Signs are counted likewise. A percentage is null where the mean size is within the margin. Agreement between methods doesn't show that they're right.", "quantities": [{"quantity": "log₁₀ K of exchange, with 12 outer waters", "methods_and_checks": ["Single points in def2-TZVPD and SMD water, with any CCSD(T) in a local approximation (DLPNO) and near its basis limit, on B3LYP-D4's structures and vibrations of the lowest forms that a learned potential proposed, at 25 °C. Any CCSD(T) has ωB97M-V's outer waters. All methods share their arrangements, which scatter by about 6 kJ/mol a solute, so small differences between members may be chance. We found too few measured constants of this sort to check it. As a rough guide, this is the check of our binding constants. Against 553 binding constants that were measured, or follow from measured constants, ωB97M-V's values with 12 outer waters were 2.5 powers of ten off on average (50% of their mean size), with a mean error of +1.8.", {"for": ["acetate, as C₂H₄O₂", "fluoride, as HF", "glycinate, as C₂H₅NO₂", "oxalate, as C₂H₂O₄", "peroxide, as H₂O₂", "phosphate, as H₃PO₄"], "about": "The local approximation can err more for a metal's oxo ions than for other species. On seven such reactions it was within 0.04 eV of canonical CCSD(T) for four, and off by 1.0, 2.2 and 2.3 powers of ten for the rest, the last being for HMnO₄'s pKa with no outer waters, which it puts at −2.0 against the canonical −4.3 (about 50% off)."}], "members": [{"member": "acetate, as C₂H₄O₂", "note": "[WO₂(C₂H₃O₂)(OH)₃]²⁻ + C₂H₄O₂ ⇌ [WO₂(C₂H₃O₂)₂(OH)₂]²⁻ + H₂O.", "ωB97M-V": 5.8, "PBE0-D3(BJ)": 4.9, "r²SCAN-D4": 4.6, "CCSD(T)": 5.8}, {"member": "catecholate, as C₆H₆O₂", "note": "[WO₃(C₆H₄O₂)(H₂O)]²⁻ + C₆H₆O₂ ⇌ [WO₂(C₆H₄O₂)₂]²⁻ + 2 H₂O.", "ωB97M-V": 4.5, "PBE0-D3(BJ)": 4.7, "r²SCAN-D4": 4.6}, {"member": "fluoride, as HF", "note": "[WO₃F(OH)]²⁻ + HF ⇌ [WO₂F₂(OH)₂]²⁻. Its record lists a doubt.", "ωB97M-V": 7.2, "PBE0-D3(BJ)": 3.6, "r²SCAN-D4": 4.9, "CCSD(T)": 5.0}, {"member": "glycinate, as C₂H₅NO₂", "note": "[WO₃(C₂H₄NO₂)(OH)]²⁻ + C₂H₅NO₂ ⇌ [WO₃(C₂H₄NO₂)₂]²⁻ + H₂O.", "ωB97M-V": -0.1, "PBE0-D3(BJ)": -0.7, "r²SCAN-D4": -2.4, "CCSD(T)": 0.7}, {"member": "malonate, as C₃H₄O₄", "note": "[WO₂(C₃H₂O₄)(OH)₂]²⁻ + C₃H₄O₄ ⇌ [WO₂(C₃H₂O₄)₂]²⁻ + 2 H₂O.", "ωB97M-V": 2.1, "PBE0-D3(BJ)": 1.3, "r²SCAN-D4": 0.1}, {"member": "oxalate, as C₂H₂O₄", "note": "[WO₂(C₂O₄)(OH)₂]²⁻ + C₂H₂O₄ ⇌ [WO₂(C₂HO₄)(C₂O₄)(OH)]²⁻ + H₂O.", "ωB97M-V": 0.6, "PBE0-D3(BJ)": 0.3, "r²SCAN-D4": -1.2, "CCSD(T)": 1.5}, {"member": "peroxide, as H₂O₂", "note": "[WO₃(O₂)]²⁻ + H₂O₂ ⇌ [WO(O₂)₂(OH)₂]²⁻.", "ωB97M-V": 3.7, "PBE0-D3(BJ)": 1.4, "r²SCAN-D4": 4.3, "CCSD(T)": 2.8}, {"member": "phosphate, as H₃PO₄", "note": "[WO₂(HPO₄)(OH)₂(H₂O)]²⁻ + H₃PO₄ ⇌ [WO₂(HPO₄)(H₂PO₄)(OH)(H₂O)]²⁻ + H₂O.", "ωB97M-V": 3.0, "PBE0-D3(BJ)": 2.8, "r²SCAN-D4": 1.6, "CCSD(T)": 3.7}, {"member": "silicate, as H₄SiO₄", "note": "[WO₃(H₂SiO₄)(H₂O)]²⁻ + H₄SiO₄ ⇌ [WO₂(H₂SiO₄)(H₃SiO₄)(OH)(H₂O)]²⁻.", "ωB97M-V": 3.9, "PBE0-D3(BJ)": 3.5, "r²SCAN-D4": 3.4}], "agreement": {"margin": 0.5, "all methods": {"on_each_member's_sign": {"agree": 6, "disagree": 2, "too_close_to_tell": 1}, "on_each_pair's_order": {"agree": 27, "disagree": 4, "too_close_to_tell": 5}}, "PBE0-D3(BJ) against ωB97M-V": {"on_each_member's_sign": {"agree": 7, "disagree": 0, "too_close_to_tell": 2}, "on_each_pair's_order": {"agree": 29, "disagree": 3, "too_close_to_tell": 4}, "mean_difference": -0.989, "mean_absolute_difference_as_percent_of_the_mean_size": 30.1, "mean_absolute_difference_in_changes_between_members_as_percent_of_their_mean_size": 45.7}, "r²SCAN-D4 against ωB97M-V": {"on_each_member's_sign": {"agree": 6, "disagree": 1, "too_close_to_tell": 2}, "on_each_pair's_order": {"agree": 30, "disagree": 0, "too_close_to_tell": 6}, "mean_difference": -1.2, "mean_absolute_difference_as_percent_of_the_mean_size": 39.5, "mean_absolute_difference_in_changes_between_members_as_percent_of_their_mean_size": 44.4}, "CCSD(T) against ωB97M-V": {"on_each_member's_sign": {"agree": 5, "disagree": 0, "too_close_to_tell": 1}, "on_each_pair's_order": {"agree": 13, "disagree": 2}, "mean_difference": -0.117, "mean_absolute_difference_as_percent_of_the_mean_size": 27.0, "mean_absolute_difference_in_changes_between_members_as_percent_of_their_mean_size": 40.3}}}, {"quantity": "log₁₀ K of exchange, with no outer waters", "methods_and_checks": ["Single points in def2-TZVPD and SMD water, with any CCSD(T) in a local approximation (DLPNO) and near its basis limit, on B3LYP-D4's structures and vibrations of the lowest forms that a learned potential proposed, at 25 °C. Each species' form was chosen by ωB97M-V, allowing for outer waters, and so needn't be its lowest without them, or in another method. We found too few measured constants of this sort to check it. As a rough guide, this is the check of our binding constants. Against 553 binding constants that were measured, or follow from measured constants, ωB97M-V's values with no outer waters were 9.3 powers of ten off on average (185% of their mean size), with a mean error of +9.3.", {"for": ["acetate, as C₂H₄O₂", "fluoride, as HF", "glycinate, as C₂H₅NO₂", "oxalate, as C₂H₂O₄", "peroxide, as H₂O₂", "phosphate, as H₃PO₄"], "about": "The local approximation can err more for a metal's oxo ions than for other species. On seven such reactions it was within 0.04 eV of canonical CCSD(T) for four, and off by 1.0, 2.2 and 2.3 powers of ten for the rest, the last being for HMnO₄'s pKa with no outer waters, which it puts at −2.0 against the canonical −4.3 (about 50% off)."}], "members": [{"member": "acetate, as C₂H₄O₂", "note": "[WO₂(C₂H₃O₂)(OH)₃]²⁻ + C₂H₄O₂ ⇌ [WO₂(C₂H₃O₂)₂(OH)₂]²⁻ + H₂O.", "ωB97M-V": 3.7, "PBE0-D3(BJ)": 3.6, "r²SCAN-D4": 3.4, "LC-ωPBE-D3(BJ)": 3.9, "CCSD(T)": 3.6}, {"member": "catecholate, as C₆H₆O₂", "note": "[WO₃(C₆H₄O₂)(H₂O)]²⁻ + C₆H₆O₂ ⇌ [WO₂(C₆H₄O₂)₂]²⁻ + 2 H₂O.", "ωB97M-V": 7.8, "PBE0-D3(BJ)": 7.8, "r²SCAN-D4": 8.3, "LC-ωPBE-D3(BJ)": 8.0}, {"member": "fluoride, as HF", "note": "[WO₃F(OH)]²⁻ + HF ⇌ [WO₂F₂(OH)₂]²⁻. Its record lists a doubt.", "ωB97M-V": 8.8, "PBE0-D3(BJ)": 7.1, "r²SCAN-D4": 8.9, "LC-ωPBE-D3(BJ)": 8.9, "CCSD(T)": 6.6}, {"member": "glycinate, as C₂H₅NO₂", "note": "[WO₃(C₂H₄NO₂)(OH)]²⁻ + C₂H₅NO₂ ⇌ [WO₃(C₂H₄NO₂)₂]²⁻ + H₂O.", "ωB97M-V": 3.2, "PBE0-D3(BJ)": 3.5, "r²SCAN-D4": 2.3, "LC-ωPBE-D3(BJ)": 3.5, "CCSD(T)": 4.0}, {"member": "malonate, as C₃H₄O₄", "note": "[WO₂(C₃H₂O₄)(OH)₂]²⁻ + C₃H₄O₄ ⇌ [WO₂(C₃H₂O₄)₂]²⁻ + 2 H₂O.", "ωB97M-V": 6.1, "PBE0-D3(BJ)": 6.7, "r²SCAN-D4": 6.3, "LC-ωPBE-D3(BJ)": 6.9}, {"member": "oxalate, as C₂H₂O₄", "note": "[WO₂(C₂O₄)(OH)₂]²⁻ + C₂H₂O₄ ⇌ [WO₂(C₂HO₄)(C₂O₄)(OH)]²⁻ + H₂O.", "ωB97M-V": 5.8, "PBE0-D3(BJ)": 6.3, "r²SCAN-D4": 6.3, "LC-ωPBE-D3(BJ)": 5.8, "CCSD(T)": 6.7}, {"member": "peroxide, as H₂O₂", "note": "[WO₃(O₂)]²⁻ + H₂O₂ ⇌ [WO(O₂)₂(OH)₂]²⁻.", "ωB97M-V": 2.9, "PBE0-D3(BJ)": 1.1, "r²SCAN-D4": 4.3, "LC-ωPBE-D3(BJ)": 2.2, "CCSD(T)": 2.1}, {"member": "phosphate, as H₃PO₄", "note": "[WO₂(HPO₄)(OH)₂(H₂O)]²⁻ + H₃PO₄ ⇌ [WO₂(HPO₄)(H₂PO₄)(OH)(H₂O)]²⁻ + H₂O.", "ωB97M-V": 9.3, "PBE0-D3(BJ)": 10.1, "r²SCAN-D4": 9.8, "LC-ωPBE-D3(BJ)": 10.2, "CCSD(T)": 10.0}, {"member": "silicate, as H₄SiO₄", "note": "[WO₃(H₂SiO₄)]²⁻ + H₄SiO₄ + H₂O ⇌ [WO₂(H₂SiO₄)(H₃SiO₄)(OH)(H₂O)]²⁻.", "ωB97M-V": 1.3, "PBE0-D3(BJ)": 0.7, "r²SCAN-D4": 2.8, "LC-ωPBE-D3(BJ)": 1.3}], "agreement": {"margin": 0.5, "all methods": {"on_each_member's_sign": {"agree": 9, "disagree": 0}, "on_each_pair's_order": {"agree": 26, "disagree": 3, "too_close_to_tell": 7}}, "PBE0-D3(BJ) against ωB97M-V": {"on_each_member's_sign": {"agree": 9, "disagree": 0}, "on_each_pair's_order": {"agree": 29, "disagree": 1, "too_close_to_tell": 6}, "mean_difference": -0.222, "mean_absolute_difference_as_percent_of_the_mean_size": 13.1, "mean_absolute_difference_in_changes_between_members_as_percent_of_their_mean_size": 32.5}, "r²SCAN-D4 against ωB97M-V": {"on_each_member's_sign": {"agree": 9, "disagree": 0}, "on_each_pair's_order": {"agree": 30, "disagree": 1, "too_close_to_tell": 5}, "mean_difference": 0.389, "mean_absolute_difference_as_percent_of_the_mean_size": 12.1, "mean_absolute_difference_in_changes_between_members_as_percent_of_their_mean_size": 25.8}, "LC-ωPBE-D3(BJ) against ωB97M-V": {"on_each_member's_sign": {"agree": 9, "disagree": 0}, "on_each_pair's_order": {"agree": 32, "disagree": 0, "too_close_to_tell": 4}, "mean_difference": 0.2, "mean_absolute_difference_as_percent_of_the_mean_size": 6.5, "mean_absolute_difference_in_changes_between_members_as_percent_of_their_mean_size": 15.5}, "CCSD(T) against ωB97M-V": {"on_each_member's_sign": {"agree": 6, "disagree": 0}, "on_each_pair's_order": {"agree": 11, "disagree": 0, "too_close_to_tell": 4}, "mean_difference": -0.117, "mean_absolute_difference_as_percent_of_the_mean_size": 16.3, "mean_absolute_difference_in_changes_between_members_as_percent_of_their_mean_size": 41.5}}}, {"quantity": "the product's shortest bond from the centre to that ligand, in Å", "methods_and_checks": ["B3LYP-D4 in C-PCM water, with no outer waters. Each species' form was chosen by ωB97M-V, allowing for outer waters, and so needn't be its lowest without them, or in another method."], "members": [{"member": "acetate, as C₂H₄O₂", "note": "In [WO₂(C₂H₃O₂)₂(OH)₂]²⁻.", "B3LYP-D4": 2.233}, {"member": "catecholate, as C₆H₆O₂", "note": "In [WO₂(C₆H₄O₂)₂]²⁻.", "B3LYP-D4": 2.002}, {"member": "fluoride, as HF", "note": "In [WO₂F₂(OH)₂]²⁻.", "B3LYP-D4": 2.076}, {"member": "glycinate, as C₂H₅NO₂", "note": "In [WO₃(C₂H₄NO₂)₂]²⁻.", "B3LYP-D4": 2.186}, {"member": "malonate, as C₃H₄O₄", "note": "In [WO₂(C₃H₂O₄)₂]²⁻.", "B3LYP-D4": 2.003}, {"member": "oxalate, as C₂H₂O₄", "note": "In [WO₂(C₂HO₄)(C₂O₄)(OH)]²⁻.", "B3LYP-D4": 2.08}, {"member": "peroxide, as H₂O₂", "note": "In [WO(O₂)₂(OH)₂]²⁻.", "B3LYP-D4": 1.972}, {"member": "phosphate, as H₃PO₄", "note": "In [WO₂(HPO₄)(H₂PO₄)(OH)(H₂O)]²⁻.", "B3LYP-D4": 1.99}, {"member": "silicate, as H₄SiO₄", "note": "In [WO₂(H₂SiO₄)(H₃SiO₄)(OH)(H₂O)]²⁻.", "B3LYP-D4": 1.943}]}]}